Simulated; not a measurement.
{"formula": "CuTcCl6", "space_group": "C2/m", "property": "altermagnetism and spin splitting", "method": {"name": "r²SCAN+U+rVV10 (U = 3 eV on Cu)", "program": "dft", "known_error": "Its classing of a given order agreed with a second analysis for all 137 antiferromagnets in our tests, so it is as sure as the calculated order and structure."}, "notes": ["These values belong to the calculated collinear order, which may well not be the real one, and another order would have others.", "The remaining notes are on the crystal's structure and ground state.", "A non-collinear magnetic order, of which none was calculated, may be lower.", "r²SCAN+U+rVV10 can choose the wrong magnetic order, or give one to a crystal that really has none."], "caution": "The crystal's structure or ground state is in some doubt; see the notes after the results.", "values": {"is_altermagnet": false, "largest_spin_moment_within_a_sphere_μB": 1.97}, "structure": {"cell": {"a": 6.145, "b": 10.411, "c": 6.159, "beta": 112.97}, "sites": [["Cu", "2a", 0, 0, 0], ["Tc", "2d", 0, 0.5, 0.5], ["Cl", "4i", 0.2754, 0, 0.7265], ["Cl", "8j", 0.2402, 0.1549, 0.2425]], "relaxed_in": "r²SCAN+U+rVV10 (U = 3 eV on Cu)", "starting_structure": "a calculated one from the Alexandria database"}, "ground_state": {"method": "r²SCAN+U+rVV10", "program": "dft", "energy_above_hull_meV_per_atom": 26, "magnetic_order": "antiferromagnetic"}, "notes_on_the_results": {"notes": ["In the calculated order, spins are parallel out to 3.40 Å, and opposed in all of the Cu–Tc pairs at 5.13 Å and in half of the Cu–Cu pairs at 6.04 Å. The real crystal's pattern can be another.", "It isn't an altermagnet, since a translation takes one spin's atoms to the other's, which makes the two spins' bands the same at every k-point. None of the orders that were searched is one.", "The remaining notes are on the crystal's structure and ground state.", "The crystal has moments on Tc, which has no U, and in our tests on such compounds the gap in r²SCAN+U+rVV10 was typically a third of HSE06's."]}}